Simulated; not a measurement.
{"material": "amorphous Al₀.₇Ta₀.₃O₁.₈ on Si₃Ge", "family": "amorphous insulators on silicon, germanium and other cubic channels", "design": {"channel": "Si3Ge", "host": "Al", "guest": "Ta", "share": 0.3, "nitrogen": 0}, "what": "one cell of amorphous Al₀.₇Ta₀.₃O₁.₈", "formula": "Al28Ta12O72", "method": "Quenched from the melt with the learned potential PET-MAD, which also gave the vibrations, and relaxed with its cell in r²SCAN (our DFT code). The gap with vibrations is from one snapshot, so its difference from the gap at rest is noisy. A gap is at Γ. It passes over one filled level for every 20 anions, and up to as many empty ones that are spread over fewer than ten atoms. The number of empty levels that are passed over is 1 in r²SCAN, 1 in HSE06, and in dielectric-dependent PBE0 1 at rest and 2 in the snapshot. So those four gaps may not all end on the same level. With 1 empty level passed over in each, and the same filled ones, the gaps would be 4.44, 5.59, 7.15 and 6.58 eV. Our DFT code is version 0.2.0, and VASP is version 6.6.1, in our patched build r10. PET-MAD gives forces in two ways, as the gradient of its energy and by a quicker direct prediction, which needn't agree with it. This cell was quenched with the gradient, and the glasses in the method's own check against measurements with the direct forces. The optical permittivity is from r²SCAN in VASP.", "check_against_measurements": {"summary": "This method failed its check, against internal photoemission from one group on 12 channels and photoemission from seven groups on silicon. Between channels, a change in the insulator's conduction edge over the channel's valence edge was 0.68 eV off (root mean square), where 0.5 was allowed and predicting no change gives 0.70. A change of insulator was 0.69 eV off for electrons, against 0.64, and 0.87 for holes, against 0.92. Without silica, both were about twice as far off as predicting no change. Against internal photoemission, the conduction edges of insulators other than silica lay 0.5 eV too low on silicon, on average, and 0.5 eV too high on germanium. Barriers for holes were 0.7 eV too high on average, and Al₂O₃'s and HfO₂'s on silicon 0.9 to 2.3 eV too high. Nine of the alloy channels weren't compared, SiGe among them. The channel's gap, which the barrier for electrons subtracts, is unchecked, as are the density, the permittivity and the bonds.", "properties": {}}, "caveats": ["By our own rule, a cell is partly crystallised if its cations' strongest Bragg peak is over half a perfect crystal's. Glassy ones have 0.15 to 0.4 of it, and some lie between.", "The hybrid's gaps of these glasses can miss those of real films by about 2 eV either way. Silica's is 9.9 eV against a measured 8.9 (Afanas'ev and Stesmans, 2000)."], "quench_ps": 13.8, "partly_crystallised": false, "density_g_cm3": 4.517, "optical_permittivity_zz": 3.037, "gap_ev": {"r2scan": 4.438, "hse06": 5.591, "dielectric_dependent_pbe0": 7.149, "dielectric_dependent_pbe0_with_vibrations": 6.743}, "cations": {"Al": {"anions_around": 4.321, "median_bond_angstrom": 1.783}, "Ta": {"anions_around": 5.583, "median_bond_angstrom": 1.976}}, "largest_force_left_ev_angstrom": 0.028, "structure_from_learned_potential": {"lattice_angstrom": [[11.461, 0.0, 0.0], [0.0, 11.461, 0.0], [0.0, 0.0, 11.461]], "sites_fractional": [["Ta", 0.985, 0.4207, 0.0914], ["Al", 0.8958, 0.7011, 0.7655], ["O", 0.8244, 0.178, 0.9928], ["Al", 0.5505, 0.7721, 0.0865], ["O", 0.4853, 0.5141, 0.8396], ["O", 0.0782, 0.1651, 0.5439], ["Ta", 0.0094, 0.0695, 0.4114], ["Ta", 0.8281, 0.1619, 0.166], ["Ta", 0.0016, 0.222, 0.6853], ["O", 0.0783, 0.8306, 0.1163], ["Al", 0.9945, 0.7878, 0.2572], ["O", 0.6721, 0.82, 0.006], ["O", 0.3575, 0.7689, 0.7973], ["O", 0.3506, 0.8089, 0.3345], ["O", 0.3452, 0.9483, 0.9252], ["O", 0.5597, 0.6303, 0.1428], ["O", 0.1014, 0.3211, 0.0544], ["O", 0.4733, 0.0675, 0.7627], ["O", 0.3064, 0.5514, 0.199], ["Ta", 0.3308, 0.3308, 0.5131], ["O", 0.7358, 0.0044, 0.1632], ["O", 0.2161, 0.7356, 0.5269], ["O", 0.0539, 0.6533, 0.7254], ["Ta", 0.1081, 0.9982, 0.1584], ["O", 0.8649, 0.7833, 0.1815], ["Al", 0.1569, 0.5755, 0.2011], ["O", 0.9246, 0.7227, 0.9127], ["O", 0.4745, 0.7199, 0.5414], ["O", 0.0631, 0.5464, 0.4979], ["O", 0.1802, 0.8687, 0.7338], ["O", 0.9525, 0.0562, 0.1405], ["Al", 0.1016, 0.6871, 0.448], ["Ta", 0.8065, 0.279, 0.4702], ["Al", 0.3773, 0.1862, 0.7248], ["O", 0.4918, 0.38, 0.1474], ["O", 0.1118, 0.6861, 0.2936], ["Al", 0.3536, 0.0645, 0.0261], ["Al", 0.5625, 0.2593, 0.0873], ["O", 0.7337, 0.7452, 0.7698], ["Al", 0.606, 0.0157, 0.7038], ["Al", 0.1973, 0.7117, 0.7569], ["Ta", 0.4654, 0.523, 0.2175], ["O", 0.3588, 0.923, 0.5738], ["O", 0.6604, 0.2467, 0.3993], ["O", 0.278, 0.3145, 0.6796], ["O", 0.8766, 0.3269, 0.1708], ["Al", 0.0471, 0.7242, 0.9992], ["O", 0.0308, 0.9497, 0.5366], ["O", 0.412, 0.4627, 0.5757], ["Al", 0.7411, 0.86, 0.8703], ["Al", 0.0624, 0.4254, 0.3999], ["O", 0.7289, 0.0043, 0.7956], ["O", 0.1808, 0.7279, 0.9218], ["O", 0.8636, 0.2176, 0.7922], ["Al", 0.3153, 0.7978, 0.9443], ["Al", 0.5726, 0.3887, 0.8483], ["O", 0.0601, 0.5839, 0.0765], ["Al", 0.1579, 0.0874, 0.8591], ["Al", 0.6149, 0.7484, 0.6461], ["O", 0.0104, 0.046, 0.7782], ["Al", 0.3501, 0.7963, 0.4843], ["O", 0.4325, 0.2929, 0.391], ["O", 0.9228, 0.8356, 0.6805], ["O", 0.7141, 0.414, 0.796], ["O", 0.1233, 0.0316, 0.9972], ["O", 0.3998, 0.1789, 0.5659], ["O", 0.105, 0.2336, 0.8269], ["O", 0.072, 0.4572, 0.2514], ["O", 0.1177, 0.1151, 0.2928], ["O", 0.2647, 0.5785, 0.7151], ["Al", 0.011, 0.5322, 0.6429], ["Al", 0.8559, 0.0734, 0.8707], ["O", 0.8693, 0.1732, 0.5753], ["O", 0.738, 0.3882, 0.5645], ["O", 0.7176, 0.8052, 0.5424], ["O", 0.5277, 0.8975, 0.1744], ["O", 0.2893, 0.9895, 0.1534], ["Al", 0.1935, 0.2996, 0.9365], ["O", 0.6371, 0.3117, 0.9649], ["Al", 0.735, 0.4962, 0.669], ["Al", 0.5854, 0.0423, 0.1878], ["O", 0.6631, 0.1969, 0.1832], ["Al", 0.3775, 0.8695, 0.2045], ["O", 0.2614, 0.0755, 0.7437], ["Al", 0.0501, 0.9265, 0.6856], ["O", 0.5451, 0.873, 0.7133], ["O", 0.9235, 0.3746, 0.4172], ["O", 0.3907, 0.7696, 0.0728], ["O", 0.8934, 0.4184, 0.9581], ["Al", 0.7996, 0.883, 0.0913], ["O", 0.5115, 0.5339, 0.3717], ["O", 0.8647, 0.5751, 0.6727], ["Ta", 0.3642, 0.9282, 0.733], ["O", 0.2631, 0.4259, 0.9013], ["O", 0.8847, 0.1668, 0.3336], ["O", 0.4666, 0.3027, 0.7806], ["O", 0.0468, 0.9239, 0.3105], ["Ta", 0.5324, 0.1588, 0.4488], ["O", 0.0117, 0.38, 0.6646], ["O", 0.8507, 0.9786, 0.4219], ["Al", 0.792, 0.3144, 0.9001], ["O", 0.8525, 0.9383, 0.9539], ["O", 0.1942, 0.3593, 0.436], ["Al", 0.5067, 0.5735, 0.5202], ["O", 0.9524, 0.7442, 0.4236], ["O", 0.4891, 0.1199, 0.0791], ["O", 0.6222, 0.5888, 0.6236], ["Ta", 0.3493, 0.455, 0.7674], ["O", 0.284, 0.1782, 0.9506], ["O", 0.6158, 0.082, 0.5677], ["Ta", 0.8685, 0.8518, 0.5157], ["O", 0.5172, 0.0586, 0.3272]]}, "structure_after_r2scan": {"lattice_angstrom": [[11.292, -0.107, -0.183], [-0.107, 11.708, -0.142], [-0.183, -0.142, 11.348]], "sites_fractional": [["Ta", 0.9909, 0.42, 0.0931], ["Al", 0.8933, 0.706, 0.7635], ["O", 0.8288, 0.1745, 0.9903], ["Al", 0.5553, 0.7715, 0.0892], ["O", 0.4891, 0.5089, 0.8414], ["O", 0.0746, 0.1662, 0.5471], ["Ta", 0.0115, 0.0674, 0.4109], ["Ta", 0.8364, 0.1597, 0.1632], ["Ta", 0.0013, 0.229, 0.6878], ["O", 0.0829, 0.8262, 0.1181], ["Al", 0.9964, 0.7878, 0.2582], ["O", 0.6687, 0.8232, 0.001], ["O", 0.3585, 0.7718, 0.7899], ["O", 0.3494, 0.8086, 0.3353], ["O", 0.3511, 0.9473, 0.9247], ["O", 0.5622, 0.6324, 0.1448], ["O", 0.111, 0.3242, 0.0637], ["O", 0.4713, 0.0697, 0.7572], ["O", 0.31, 0.5514, 0.2004], ["Ta", 0.3237, 0.329, 0.5107], ["O", 0.74, 0.0068, 0.1579], ["O", 0.2178, 0.7318, 0.5387], ["O", 0.0518, 0.6631, 0.7148], ["Ta", 0.1141, 0.9918, 0.1615], ["O", 0.8622, 0.7895, 0.1825], ["Al", 0.1602, 0.5817, 0.2057], ["O", 0.9276, 0.7197, 0.9123], ["O", 0.4723, 0.7168, 0.5422], ["O", 0.0582, 0.5469, 0.5005], ["O", 0.1802, 0.8719, 0.7345], ["O", 0.957, 0.0499, 0.1415], ["Al", 0.0962, 0.6857, 0.4562], ["Ta", 0.801, 0.2832, 0.4681], ["Al", 0.3725, 0.1852, 0.7209], ["O", 0.4984, 0.3789, 0.1449], ["O", 0.1126, 0.6883, 0.3008], ["Al", 0.3533, 0.0612, 0.0291], ["Al", 0.5673, 0.2568, 0.0885], ["O", 0.7321, 0.7498, 0.7666], ["Al", 0.602, 0.0167, 0.6972], ["Al", 0.2008, 0.7142, 0.7445], ["Ta", 0.4707, 0.5214, 0.2145], ["O", 0.3566, 0.9237, 0.571], ["O", 0.653, 0.2404, 0.3968], ["O", 0.2714, 0.3126, 0.6776], ["O", 0.8861, 0.3219, 0.1692], ["Al", 0.0546, 0.7189, 0.9964], ["O", 0.0292, 0.9529, 0.5396], ["O", 0.4059, 0.4622, 0.5751], ["Al", 0.7295, 0.8677, 0.8633], ["Al", 0.055, 0.429, 0.3998], ["O", 0.7285, 0.0083, 0.7891], ["O", 0.1843, 0.7284, 0.9158], ["O", 0.8654, 0.2168, 0.7924], ["Al", 0.3196, 0.7993, 0.94], ["Al", 0.5732, 0.3847, 0.8508], ["O", 0.0662, 0.5843, 0.0754], ["Al", 0.156, 0.0913, 0.8643], ["Al", 0.6137, 0.7494, 0.6443], ["O", 0.0082, 0.048, 0.782], ["Al", 0.3492, 0.7947, 0.4857], ["O", 0.4248, 0.2906, 0.3892], ["O", 0.9194, 0.8386, 0.6794], ["O", 0.7132, 0.4068, 0.794], ["O", 0.1289, 0.0272, 0.9995], ["O", 0.3906, 0.1789, 0.5618], ["O", 0.1068, 0.2351, 0.8336], ["O", 0.0715, 0.4672, 0.2546], ["O", 0.1267, 0.1082, 0.2968], ["O", 0.2584, 0.5732, 0.7236], ["Al", 0.0075, 0.5336, 0.6463], ["Al", 0.8596, 0.0722, 0.8674], ["O", 0.8621, 0.1848, 0.5775], ["O", 0.7299, 0.3911, 0.5602], ["O", 0.7133, 0.8061, 0.5373], ["O", 0.5375, 0.8947, 0.1812], ["O", 0.297, 0.9862, 0.1568], ["Al", 0.201, 0.2987, 0.9465], ["O", 0.6414, 0.3076, 0.9657], ["Al", 0.7293, 0.494, 0.6715], ["Al", 0.5901, 0.0421, 0.1863], ["O", 0.6711, 0.1955, 0.1844], ["Al", 0.3848, 0.8694, 0.2084], ["O", 0.2569, 0.0765, 0.7464], ["Al", 0.0477, 0.9299, 0.6894], ["O", 0.5465, 0.8752, 0.7146], ["O", 0.9131, 0.3811, 0.4114], ["O", 0.3939, 0.7716, 0.0724], ["O", 0.8987, 0.4132, 0.9558], ["Al", 0.8035, 0.8862, 0.0868], ["O", 0.5133, 0.532, 0.3724], ["O", 0.8611, 0.5725, 0.6799], ["Ta", 0.3603, 0.931, 0.7326], ["O", 0.27, 0.4213, 0.9076], ["O", 0.8922, 0.1681, 0.3362], ["O", 0.4625, 0.3007, 0.781], ["O", 0.0514, 0.9217, 0.3129], ["Ta", 0.5217, 0.1565, 0.4442], ["O", 0.0111, 0.3841, 0.6689], ["O", 0.851, 0.9789, 0.4163], ["Al", 0.7937, 0.3095, 0.8988], ["O", 0.851, 0.9385, 0.9482], ["O", 0.1834, 0.3567, 0.4338], ["Al", 0.5017, 0.5717, 0.522], ["O", 0.9502, 0.7459, 0.4249], ["O", 0.4941, 0.1172, 0.0771], ["O", 0.6203, 0.5897, 0.6261], ["Ta", 0.3461, 0.452, 0.7692], ["O", 0.2848, 0.1762, 0.9592], ["O", 0.6077, 0.0791, 0.561], ["Ta", 0.8656, 0.8551, 0.5117], ["O", 0.5059, 0.0599, 0.3174]]}, "run_times": ["r²SCAN and HSE06 on the channel's crystal in our DFT code (8 atoms): 120 s on 16 vCPUs (Intel Xeon).", "melt and quench of the insulator on the channel with PET-MAD, 10 runs (233 atoms): 605 to 1,490 s each on 16 vCPUs (AMD EPYC, Intel Xeon).", "r²SCAN relaxation of the stack in our DFT code, 10 runs (233 atoms): 104 to 267 s each on 16 vCPUs (AMD EPYC, Intel Xeon).", "melt, quench and vibrations of the glass with PET-MAD, on its energy's gradient, 6 runs (112 atoms): 3,404 to 3,529 s each on 4 vCPUs (AMD EPYC).", "r²SCAN relaxation of the glass in our DFT code, 6 runs (112 atoms): 133 to 341 s each on 16 vCPUs (AMD EPYC, Intel Xeon).", "levels of the glass in our DFT code, once with HSE06 and twice with dielectric-dependent PBE0, 6 runs (112 atoms): 190 to 817 s each on 16 vCPUs (AMD EPYC, Intel Xeon)."]}